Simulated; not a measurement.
{"formula": "La2SnS5", "space_group": "Pbam", "property": "Seebeck coefficient against doping and temperature", "of": {"carriers": "electrons"}, "method": {"name": "Boltzmann equation at a constant relaxation time, on HSE06's bands with spin–orbit coupling, as our own script fitted them to its levels and r²SCAN's", "program": "The DFT code and BoltzTraP2 26.3.1", "known_error": "In our tests on 16 doped crystals with gaps under 1 eV in r²SCAN, it missed 66 measured coefficients by 20 μV/K in the median, and nine in ten by under 70. Our checks add no k-points between the lines that a note describes, so a value can occasionally be off by several times what they show, above all where many bands cross near an edge, as in a supercell."}, "notes": ["Each mass is that of one parabolic band with as many electrons and the same conductivity or Seebeck coefficient. Those are of the electrons alone, and count the undoped crystal's own among them.", "The values without an axis are for grains of all orientations side by side.", "While one sign of carrier conducts, the coefficient depends on how the relaxation time changes with energy, and not on its length. The second set of values has scattering in proportion to the density of states, which in doped crystals missed measurements by more, nearly always falling short, and sometimes had the wrong sign.", "The highest power factor is sought among the dopings of 10¹⁷ to 10²¹ per cm³ that give the coefficient the carriers' own sign, and leave the Fermi level within 0.5 eV of the gap.", "Doping only moves the Fermi level in the static crystal's bands, which is crude at 10²¹ per cm³. Phonon drag and polarons are left out, and whether the crystal can be so doped or so heated isn't calculated."], "caution": "Some of these results are doubtful; see the notes after them.", "structure": {"cell": {"a": 7.978, "b": 11.352, "c": 4.024}, "sites": [["La", "4g", 0.0742, 0.3312, 0], ["Sn", "2b", 0, 0, 0.5], ["S", "2d", 0, 0.5, 0.5], ["S", "4g", 0.1867, 0.0697, 0], ["S", "4h", 0.1431, 0.7987, 0.5]], "relaxed_in": "r²SCAN", "starting_structure": "a calculated one from the Materials Project"}, "values": {"net_doping_per_cm3": [1e+18, 1e+19, 1e+20, 1e+21], "seebeck_coefficient_microvolt_per_K": {"300 K": [-304, -132, -42, null], "600 K": [-398, -216, -83, null], "900 K": [-261, -269, -122, null]}, "seebeck_coefficient_with_scattering_by_density_of_states_microvolt_per_K": {"300 K": [-250, -85, -9, null], "600 K": [-337, -152, -26, null], "900 K": [-323, -200, -48, null]}, "seebeck_coefficient_by_axis_microvolt_per_K": {"a": {"300 K": [-298, -123, -27, null], "600 K": [-377, -198, -60, null], "900 K": [-97, -235, -93, null]}, "b": {"300 K": [-304, -132, -43, null], "600 K": [-403, -218, -85, null], "900 K": [-366, -275, -123, null]}, "c": {"300 K": [-308, -136, -46, null], "600 K": [-405, -223, -90, null], "900 K": [-270, -279, -132, null]}}, "conductivity_over_relaxation_time_1e18_per_ohm_m_s": {"300 K": [0.12, 1.1, 7.9, null], "600 K": [0.1, 0.98, 7.6, null], "900 K": [0.2, 0.89, 7.1, null]}, "conductivity_over_relaxation_time_by_axis_1e18_per_ohm_m_s": {"a": {"300 K": [0.084, 0.75, 4.1, null], "600 K": [0.069, 0.63, 3.8, null], "900 K": [0.15, 0.53, 3.4, null]}, "b": {"300 K": [0.12, 1.2, 8.8, null], "600 K": [0.11, 1.1, 8.5, null], "900 K": [0.2, 0.97, 7.9, null]}, "c": {"300 K": [0.14, 1.3, 11, null], "600 K": [0.13, 1.2, 11, null], "900 K": [0.27, 1.2, 10, null]}}, "undoped_seebeck_coefficient_microvolt_per_K": {"300 K": -452, "600 K": -234, "900 K": -174}, "undoped_seebeck_coefficient_with_scattering_by_density_of_states_microvolt_per_K": {"300 K": -975, "600 K": -501, "900 K": -340}, "undoped_seebeck_coefficient_by_axis_microvolt_per_K": {"a": {"300 K": -100, "600 K": 14, "900 K": 41}, "b": {"300 K": -843, "600 K": -469, "900 K": -353}, "c": {"300 K": -430, "600 K": -236, "900 K": -182}}, "undoped_conductivity_over_relaxation_time_1e18_per_ohm_m_s": {"300 K": 1.5e-05, "600 K": 0.013, "900 K": 0.16}, "undoped_conductivity_over_relaxation_time_by_axis_1e18_per_ohm_m_s": {"a": {"300 K": 1.4e-05, "600 K": 0.011, "900 K": 0.13}, "b": {"300 K": 1.3e-05, "600 K": 0.012, "900 K": 0.15}, "c": {"300 K": 1.8e-05, "600 K": 0.017, "900 K": 0.21}}, "undoped_carriers_of_each_sign_per_cm3": {"300 K": 94000000000000.0, "600 K": 9.6e+16, "900 K": 1.4e+18}, "fermi_level_above_the_conduction_band_bottom_eV": {"300 K": [-0.02, 0.06, 0.27, null], "600 K": [-0.11, 0.02, 0.25, null], "900 K": [-0.17, -0.03, 0.22, null]}, "conductivity_mass_in_electron_masses": {"300 K": [0.24, 0.26, 0.36, null], "600 K": [0.28, 0.29, 0.37, null], "900 K": [0.32, 0.32, 0.4, null]}, "seebeck_mass_in_electron_masses": {"300 K": [0.23, 0.24, 0.3, null], "600 K": [0.25, 0.26, 0.31, null], "900 K": [0.27, 0.28, 0.33, null]}, "highest_power_factor_over_relaxation_time_1e10_W_per_m_K2_s": {"300 K": 1.9, "600 K": 5.4, "900 K": null}, "doping_at_that_power_factor_per_cm3": {"300 K": 1e+19, "600 K": 4e+19, "900 K": null}, "seebeck_coefficient_at_that_power_factor_microvolt_per_K": {"300 K": -134, "600 K": -123, "900 K": null}, "with_a_coefficient_of_at_least_100_microvolt_per_K": {"highest_power_factor_over_relaxation_time_1e10_W_per_m_K2_s": {"900 K": 11}, "doping_at_that_power_factor_per_cm3": {"900 K": 2e+20}, "seebeck_coefficient_at_that_power_factor_microvolt_per_K": {"900 K": -100}}, "gap_of_these_bands_eV": 0.6}, "ground_state": {"method": "r²SCAN", "program": "dft", "energy_above_hull_meV_per_atom": 0, "magnetic_order": "none"}, "notes_on_the_results": {"notes": ["The bands are r²SCAN's, corrected by a fit to HSE06's own levels at 38 k-points. Near the edges the fit misses a point that is left out of it by about 5 meV, on average.", "The bands have a gap of 0.60 eV, against a gap of 0.21 eV in r²SCAN with spin–orbit coupling. HSE06 was made self-consistent on a thin k-mesh, which can widen a narrow gap by about 0.05 eV. HSE06 places f bands only roughly, so these results would be unreliable if the narrow f bands of La lay near a band edge, which this calculation doesn't tell.", "Within 0.3 eV of their bottom, the conduction bands have minima at Γ (one valley).", "The sums count the calculated bands' states within 1.2 eV of the band edges, with BoltzTraP2's limit on the Fermi function's argument (fd._FD_XMAX) set to 60. For the second set, our script finds the mean squared velocity at each energy in bins of 0.005 meV, on up to eight randomly shifted k-meshes.", "BoltzTraP2 interpolated the bands from 303 k-points that symmetry leaves distinct, and misses further points near the edges by about 1 meV. The crystal's lattice planes lie up to 11.4 Å apart, so each k-point near a band edge was put on a line of 12 across the zone, at right angles to those planes. As a check, the sums were repeated with lines of half as many, and with a Fourier series that is smoother from one line to the next, each time with other random shifts. That changes the given tables of Seebeck coefficients and conductivities by 4% or less, with a coefficient's size taken as at least 86 μV/K and at most 500. Any that it changes by over 5%, or doesn't give, is null, as is an axis's coefficient wherever its conductivity is. So is any mass or power factor that rests on one, or itself changes by over 10%, or whose best doping isn't settled.", "The undoped crystal's own electrons and holes change the coefficient by 10 μV/K or more up to 10¹⁸ per cm³ at 900 K, and the second set's often at heavier doping and lower temperature too. Those values hang on the gap, and on giving electrons and holes the same relaxation time.", "The undoped values hang on the gap, and the coefficient above all on the assumption that electrons and holes have the same relaxation time. At 300 and 600 K they hold only for a perfect crystal, since a real one's defects can outnumber so few carriers.", "A null Seebeck coefficient at one doping is where the Fermi level would lie over 0.5 eV beyond the gap, which wasn't calculated.", "The remaining notes are on the crystal's structure and ground state.", "In r²SCAN, a gap as narrow as this crystal's is often half the real one, or less."]}, "run_times": {"this_property": ["r²SCAN+SOC single point with band energies, 6 runs (16 atoms, 60 k-points): from 16 s (bands at 3 k-points) to 62 s (bands at 76 k-points) on 16 vCPUs (AMD EPYC), summing to 3.3 min.", "Gaussian-process model of a hybrid's correction to the bands, 3 runs: 1 s each on 4 vCPUs (Intel Xeon), summing to 3 s.", "HSE06+SOC single point with band energies, 3 runs (16 atoms, 18 k-points, light settings): from 98 s (bands at 9 k-points) to 1.8 min (bands at 12 k-points) on 32 vCPUs (AMD EPYC), summing to 5.1 min.", "r²SCAN+SOC single point with band energies, 2 runs (16 atoms, 60 k-points): 64 s (bands at 84 k-points) and 6.7 min (bands at 85 k-points) on 16 vCPUs (Intel Xeon).", "BoltzTraP2, band interpolation and Boltzmann transport, 3 runs (16 atoms, 7 bands): from 7 s (227 irreducible k-points) to 13 s (303 irreducible k-points) on 4 vCPUs (AMD EPYC), summing to 28 s.", "BoltzTraP2, band interpolation and search for valleys (16 atoms, 7 bands, 140 irreducible k-points): 3 s on 4 vCPUs (AMD EPYC).", "Together these used 5.7 vCPU-hours."]}}